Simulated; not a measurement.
{"defect": "a dangling bond on N, backed by three Ga", "passivant": "O in place of the N", "place": "1.2 Å into the GaN from interface 2, the N face, (000-1), of GaN under HfO₂", "stack": "HfO₂ on GaN(0001)", "series": ["one dangling bond's passivants (at H167, a dangling bond on N, backed by three Ga) in a stack of HfO₂ on GaN(0001), by the passivant", "O in place of the N on the dangling bonds in a stack of HfO₂ on GaN(0001)"], "model": "The clean cell has 263 atoms and is 11.5 × 11.5 Å in the plane. It repeats 13 Å of GaN and 10 Å of amorphous HfO₂, with no vacuum. The cell is a periodic stack of 13 Å of GaN(0001), at its own r²SCAN lattice in the plane, and 10 Å of amorphous HfO₂, of about 9.7 g/cm³. The channel's two faces have 14 Ga–O, 12 N–Hf, 3 N–H and 1 Ga–H bonds. The film has just enough oxygen to close every shell. The learned potentials NEP89 and PET-MAD melted the film and cooled it over about 110 ps, with restraints that kept the faces' chosen bonds, the layers and a small dipole, and kept it from crystallising. It was chosen from several such quenches for a clean gap and a weak field in the channel, in r²SCAN. r²SCAN made and undid 12 defects in it, to let it settle, and relaxed its atoms and its period. A real interface has many local structures, and this is only one model.", "method": "Plane-wave PAW DFT in our DFT code, with waves that fade out about a cutoff of 510 eV and end at 561, the one k-point (¼, ¼, ¼) and 0.01 eV of Gaussian smearing. The meta-GGA r²SCAN and the screened hybrid HSE06 each relaxed all the atoms, at a fixed lattice. The learned potential PET-MAD, which knows no charge, relaxed 12 starts of the bare defect and 17 with the passivant, and proposed their forms. Rough neutral single points, and then the relaxed states' orbitals, suggested which charges could be stable with the Fermi level between about -0.7 and 4.8 eV on HSE06's scale below. No charge past ±4 was tried, nor past ±2 in a cell that differs from the clean one only by an O atom or an added H. r²SCAN relaxed the likeliest forms, and any that were built by rule, with the charge +1, 0 or −1 when bare and +1 or 0 with the passivant. HSE06 relaxed the lowest of them, and further starts. Each charge's lowest state was then solved again with a free spin and a search for lower electronic states. A charge counts only if it stays at the defect, and its periodic images are removed by this study's own solution of Komsa and Pasquarello's model for layered dielectrics. The single points are only of the charges that HSE06 holds. So small a cell can't show a shallow level. A layer's band edges are calculated apart, in the same functional on a k-mesh, and lined up by the potential at its inner atoms. They are the bulk material's, and lack a thin layer's confinement, though a monolayer's are those of the lone sheet. A crystal's have r²SCAN's shift from spin–orbit coupling, which nothing else has, and a glass's lie in the tails of its bands. No energy has vibrations or temperature.", "known_errors": "Against 10 measured activation energies of H₂'s reaction with dangling bonds and of the H's loss, with zero-point terms, HSE06 was 0.35 eV off on average (16% of their size). That missed our marks, but beat predicting no change between like cases. The others' mean misses were: HISS 0.36 eV (17%), r²SCAN 0.39 eV (18%). At the Si and Ge of a channel, its barriers counted from H₂ in the gas were on average 0.33 eV too low (21%), and its energies to free an H atom 0.48 eV too high (18%). Some of the measured barriers count from H₂ dissolved in the oxide, which could move that first error by 0.1 eV (6%) either way. Those are all in Si, SiGe, SiC or SiO₂, and no other material's, passivant's or step's energy was checked. r²SCAN's anharmonic X–H stretches were on average 2.6% from 12 measured ones, some of them on free surfaces. That failed our check, as it did no better between like cases than predicting no change. Against 10 measured levels of dangling bonds at Si and SiC under SiO₂, HSE06 was 0.58 eV off on average (28% of the gap). That failed our check, as it did no better between like cases than predicting no change. On Si its +1/0 levels were on average 0.31 eV too low (28%), and its 0/−1 levels 0.13 eV too high (12%). On SiC those of a C adatom over a second-layer C, which may not be the measured centre, were 2.01 eV too high (62%). On the hollow site, which was tried afterwards, its +1/0 level was 0.43 eV too low (13%), and its 0/−1 level 0.92 eV too high (28%). Against 46 measured levels of main-group defects in bulk crystals, placed in the middle of such stacks' channels, HSE06 gave a value for 43, and was 0.13 eV off on average (7% of the gap). That missed our marks, but beat predicting no change between like cases. Against 24 measured levels of transition metals placed likewise, HSE06 was 0.18 eV off on average (13% of the gap). That passed our check. Against 9 measured levels in insulators, which are less surely assigned, HSE06 gave a value for 7, and was 0.54 eV off on average (8% of the insulator's calculated gap), mostly too low. That missed our marks, but beat predicting no change between like cases. Against 36 measured valence offsets at insulators, HSE06 was 0.73 eV off on average (36% of their size), mostly too low. That missed our marks, but beat predicting no change between like cases. HSE06's isotropic hyperfine couplings were a median of 22% from 9 measured ones. That missed our marks, but beat predicting no change between like cases. This stack's HSE06 barrier for holes from GaN into amorphous HfO₂, at its (0001) face, is 0.45 eV (75%) over the median of 5 laboratories' measurements, which span 1.1 eV. This stack's HSE06 barrier for holes from GaN into amorphous HfO₂, at its (000-1) face, is 0.71 eV (51%) under one laboratory's measurement. A 4×4 k-mesh moved r²SCAN's formation energies of seven defects by up to 0.03 eV (about 1%) in a stack on Si that is 12 Å wide, and a Si vacancy's by 0.18 eV (about 5%) in one of 11 Å. The search for forms had one round unless the method says two, and it can miss a lower one, above all in a glass. After one round, a harder search put some charge over 0.1 eV lower in r²SCAN in 18 of 70 random defects, by 0.55 eV on average (19% of those formation energies) and up to 1.3. After two, a third round did so in 8 of 50 others, by 0.47 eV on average (23% of those formation energies) and up to 1.0. A state with fewer than two unpaired electrons had our DFT code's light search for lower electronic states, and its standard one lowered none of 180 such states. In 139 defects, VASP's r²SCAN levels on the same structures differed by 0.02 eV on average (0.8% of the first layer's HSE06 gap). In 73 cases drawn at random, a wider search from another seed found a passivated form over 0.1 eV lower in r²SCAN for 21, by up to 3.44 eV (74% of its binding energy). In 69 cases, VASP's r²SCAN binding energy on the same structures differed by 0.03 eV on average (0.5%).", "notes": ["With the passivant: None of the other charges that were tried gave HSE06 a deep level in that range. This cell can't show a shallow level."], "conventions": "Edges, levels and orbitals count from each functional's own valence edge of GaN, where that layer comes nearest to the bare defect. A built-in field makes that edge vary with depth, which moves any energy that changes the charge. A binding energy is what it takes to remove the passivant, and a reaction energy is negative where passivation gives energy off. An energy at an edge or at mid-gap has the Fermi level there in GaN, and each defect in its lowest held charge. Atoms keep their numbers in the clean stack, added ones follow those, and z runs across the layers. Each near atom is at its periodic image nearest the defect, so a bond may cross the cell's edge. An IAO charge is an atom's charge in our DFT code's intrinsic atomic orbitals.", "band_edges_eV": {"HSE06": {"GaN": {"valence": 0.0, "conduction": 3.21}, "amorphous HfO₂": {"valence": -0.67, "conduction": 4.88}}, "HISS": {"GaN": {"valence": 0.0, "conduction": 4.06}, "amorphous HfO₂": {"valence": -0.82, "conduction": 5.53}}, "TASK": {"GaN": {"valence": 0.0, "conduction": 3.11}, "amorphous HfO₂": {"valence": -0.54, "conduction": 4.77}}, "r²SCAN": {"GaN": {"valence": 0.0, "conduction": 2.36}, "amorphous HfO₂": {"valence": -0.48, "conduction": 3.96}}, "G₀W₀ from HSE06, in the bulk crystal, on HSE06's scale, with no like correction to the defect's levels": {"known_error": "G₀W₀'s edges aren't shown to be better than the hybrids'. It has no vertex terms or vibrations, its gap of Si is 1.41 eV, or 26% over the 1.12 measured at room temperature, and a start from r²SCAN made seven crystals' gaps 6 to 15% narrower.", "GaN": {"valence": -0.8, "conduction": 3.11}}}, "reaction_energy_at_mid-gap_eV": {"exchanging atoms with O₂ molecules and N₂ molecules": {"HSE06": -3.65, "HISS": -3.79, "r²SCAN": -3.48}}, "effect on the gap of GaN": {"bare, it has a deep level in the gap; with the passivant, it is neutral across the gap": ["HSE06", "HISS", "r²SCAN"]}, "lowest_held_charges_as_the_Fermi_level_rises_through_that_gap": {"bare": {"HSE06": ["0", "−1"], "HISS": ["0", "−1"], "TASK": ["0", "−1"], "r²SCAN": ["0", "−1"]}, "passivated": {"HSE06": ["0"], "HISS": ["0"], "r²SCAN": ["0"]}}, "charge_transition_levels_eV": {"bare": {"0/−1": {"HSE06": 0.71, "HISS": 1.21, "TASK": 0.17, "r²SCAN": 0.21}}, "passivated": "No deep level was found."}, "agreement_of_the_functionals": {"all_give_the_reaction_with_the_elements_one_sign": true, "all_give_one_effect_on_the_gap": true}, "bare_at_mid-gap_in_HSE06": [{"charge": "−1", "net_spin_moment_mu_B": 0, "atoms": [{"atom": "N11", "bonds_angstrom": {"Ga25": 1.903, "Ga29": 1.912, "Ga26": 1.92, "Hf230": 2.614}, "bond_angles_degrees": [84.9, 86.0, 106.0, 107.9, 113.5, 156.2], "iao_charge": -0.92, "iao_charge_in_the_clean_stack": -0.84}], "new_bonds_angstrom": {"N11–Hf230": 2.61}, "largest_move_of_a_host_atom_angstrom": {"within 5 Å": 0.25, "beyond": 0.12}, "included_correction_for_periodic_images_eV": 0.07}], "passivated_in_HSE06": [{"charge": "0", "net_spin_moment_mu_B": 0, "atoms": [{"atom": "O264", "bonds_angstrom": {"Ga26": 1.928, "Ga25": 1.932, "Ga29": 1.941}, "bond_angles_degrees": [111.6, 114.4, 115.2], "iao_charge": -0.75}], "new_bonds_angstrom": {"Ga25–O264": 1.93, "Ga26–O264": 1.93, "Ga29–O264": 1.94}, "largest_move_of_a_host_atom_angstrom": {"within 5 Å": 0.07, "beyond": 0.04}, "included_correction_for_periodic_images_eV": 0.0, "near_atoms_angstrom": {"O264": [0.0, 0.0, 0.0], "Ga26": [-1.37, 1.25, 0.53], "Ga25": [-0.48, -1.81, 0.47], "Ga29": [1.81, 0.53, 0.48], "Hf230": [1.58, -1.49, -2.06], "N44": [1.75, 0.52, 2.42], "N40": [-0.45, -1.78, 2.42], "N13": [2.93, -0.85, -0.21], "Ga56": [0.0, 0.0, 3.06], "N41": [-1.35, 1.26, 2.45], "N10": [0.91, -2.97, -0.27], "N7": [-2.23, -2.2, -0.26], "O251": [-1.53, 1.03, -2.59], "N14": [2.21, 2.28, -0.26], "O225": [1.69, 0.46, -2.68], "O169": [-0.46, -2.02, -2.44], "N12": [-1.01, 3.04, -0.16]}}], "charges_tried_and_not_held_with_the_passivant": {"HSE06": {"+1": "the charge or a change of bonds went elsewhere in the stack"}, "r²SCAN": {"+1": "the charge or a change of bonds went elsewhere in the stack"}}, "run_times": ["r²SCAN relaxation in our DFT code, 6 runs (262 to 263 atoms): 152 to 911 s each on 16 vCPUs (AMD EPYC, AMD EPYC 9R45, Intel Xeon).", "search of the defect's forms with the learned potential PET-MAD, 2 runs (262 atoms): 167 to 206 s each on 16 vCPUs (AMD EPYC, Intel Xeon).", "r²SCAN single point with a search for lower states in our DFT code, 3 runs (262 to 263 atoms): 182 to 745 s each on 32 vCPUs (AMD EPYC, Intel Xeon).", "r²SCAN rough single points on the proposed forms in our DFT code, 3 runs (262 atoms): 177 to 231 s each on 16 vCPUs (Intel Xeon).", "HSE06 relaxation in our DFT code (263 atoms): 33 s on one H200.", "HSE06 single point with a search for lower states in our DFT code (263 atoms): 1,140 s on 32 vCPUs (AMD EPYC).", "HSE06 relaxation in our DFT code, 2 runs (262 atoms): 430 to 1,638 s each on 32 vCPUs (AMD EPYC 9755, Intel Xeon).", "HSE06 relaxation in our DFT code, 3 runs (262 atoms): 21 to 56 s each on one H100.", "HSE06 single point with a search for lower states in our DFT code, 3 runs (262 atoms): 59 to 62 s each on one H100.", "HISS single point with a search for lower states in our DFT code, 3 runs (262 atoms): 75 to 77 s each on one H100.", "HISS single point with a search for lower states in our DFT code (263 atoms): 1,463 s on 32 vCPUs (AMD EPYC).", "TASK single point with a search for lower states in our DFT code, 2 runs (262 atoms): 18 to 19 s each on one H100.", "TASK single point with a search for lower states in our DFT code (263 atoms): 170 s on 32 vCPUs (AMD EPYC).", "r²SCAN relaxation in our DFT code, 3 runs (262 atoms): 13 to 31 s each on one H100.", "r²SCAN single point with a search for lower states in our DFT code (262 atoms): 17 s on one H100."]}